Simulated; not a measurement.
{"formula": "Y2MgAu3Al4", "space_group": "P-4m2", "property": "electric field gradients and quadrupole couplings", "method": {"name": "r²SCAN", "program": "dft", "known_error": "These runs use's own PAW data, which differ from the ground state's."}, "notes": ["The gradients are for atoms at rest. Vzz is the tensor's principal value of largest size. A coupling is the size of eQVzz/h, for the isotope's tabulated quadrupole moment Q (Stone, IAEA, INDC(NDS)-0833, 2021). A site's number counts its element's sites in the structure's order.", "Spin–orbit coupling is left out, which can move the gradients at and beside Au. In our tests it moved some heavy elements' by next to nothing, and Bi's in Bi₂Se₃ by over half.", "At Y, Mg, Al1, Al2 and Al3, a coarser mesh of k-points may change the gradient by up to a quarter, or by 0.04 × 10²¹ V/m² where it is small."], "structure": {"cell": {"a": 4.213, "c": 11.155}, "sites": [["Y", "2g", 0, 0.5, 0.2562], ["Mg", "1a", 0, 0, 0], ["Au", "1b", 0.5, 0.5, 0], ["Au", "2g", 0, 0.5, 0.632], ["Al", "1c", 0.5, 0.5, 0.5], ["Al", "1d", 0, 0, 0.5], ["Al", "2g", 0, 0.5, 0.8525]], "relaxed_in": "r²SCAN", "starting_structure": "a calculated one from the Alexandria database"}, "values": {"sites": {"Y": {"Vzz_1e21_V_per_m2": 5.19, "asymmetry": 0.35}, "Mg": {"Vzz_1e21_V_per_m2": -0.82, "asymmetry": 0.0, "isotope": "25Mg", "quadrupole_coupling_size_MHz": 3.95, "highest_NQR_line_MHz": 1.19}, "Au1": {"Vzz_1e21_V_per_m2": -9.25, "asymmetry": 0.0, "Vzz_axis": "along c", "isotope": "197Au", "quadrupole_coupling_size_MHz": 122, "highest_NQR_line_MHz": 61.2}, "Au2": {"Vzz_1e21_V_per_m2": 4.31, "asymmetry": 0.12, "Vzz_axis": "along c (towards a neighbouring Al)", "isotope": "197Au", "quadrupole_coupling_size_MHz": 57.0, "highest_NQR_line_MHz": 28.6}, "Al1": {"Vzz_1e21_V_per_m2": -0.31, "asymmetry": 0.0, "isotope": "27Al", "quadrupole_coupling_size_MHz": 1.09, "highest_NQR_line_MHz": 0.327}, "Al2": {"Vzz_1e21_V_per_m2": -0.34, "asymmetry": 0.0, "isotope": "27Al", "quadrupole_coupling_size_MHz": 1.2, "highest_NQR_line_MHz": 0.361}, "Al3": {"Vzz_1e21_V_per_m2": -0.57, "asymmetry": 0.67, "isotope": "27Al", "quadrupole_coupling_size_MHz": 2.0, "highest_NQR_line_MHz": 0.56}}}, "ground_state": {"method": "r²SCAN", "program": "dft", "energy_above_hull_meV_per_atom": 46, "magnetic_order": "none"}, "notes_on_the_results": {"notes": ["By Löwdin's projections in the DFT code, Au1's d orbitals hold 9.61 electrons, and dxy + dx²−y² − (dxz + dyz)/2 − dz² is +0.03, with z along the axis of Vzz; Au2's d orbitals hold 9.53 electrons, and dxy + dx²−y² − (dxz + dyz)/2 − dz² is +0.01, with z along the axis of Vzz. These counts move charge from anions to cations, so they compare only between sites with like neighbours, and to about 0.03 electron. A positive imbalance makes Vzz more positive, but uneven p orbitals, which aren't counted, often outweigh it.", "The gradient at Au1 and Au2 is less sure than the known error says. Those of linear gold(I) were 11 to 38% too small, and those of square-planar gold(III) up to 1.9 mm/s off, most of all where the measured one is near zero."]}, "run_times": {"this_property": ["r²SCAN single point with electric field gradients (10 atoms, 1,960 k-points): 2.2 min on 4 vCPUs (Intel Xeon).", "r²SCAN single point with electric field gradients on a coarser k-mesh as a check (10 atoms, 968 k-points): 87 s on 4 vCPUs (Intel Xeon).", "r²SCAN single point (10 atoms, 432 k-points): 13 s on 4 vCPUs (AMD EPYC).", "Together these used 15 vCPU-minutes."]}}